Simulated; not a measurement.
{"formula": "InAl", "space_group": "P2_1/m", "property": "relaxed structure and formation energy", "method": {"name": "r²SCAN", "program": "dft", "known_error": "On alloys and other crystals with few anions or none in our tests, it missed measured formation enthalpies by 0.05 eV per atom and volumes by 1.5% on average. Its competing phases and elements may have used any of our builds. Put on one zero, their energies agreed within 0.13 meV per atom in nine of ten, but about one magnetic run in fifty ended in another state."}, "notes": ["The hull is built from a list of measured and predicted phases of these elements, in the same method. Most of those were relaxed by a learned potential and then loosely by DFT, which in a few left the potential's cell as it was.", "The states at the Fermi level are averaged over about 0.1 eV.", "Our list of phases has no other structure of this formula, so none was compared."], "structure": {"cell": {"a": 3.033, "b": 3.069, "c": 9.219, "beta": 98.64}, "sites": [["In", "2e", 0.0816, 0.25, 0.1556], ["Al", "2e", 0.2964, 0.25, 0.5988]], "relaxed_in": "r²SCAN", "before_relaxation": {"source": "a calculated one from the Alexandria database", "space_group": "P2_1/m", "cell": {"a": 3.163, "b": 3.19, "c": 8.867, "beta": 97.11}, "sites": [["In", "2e", 0.1114, 0.25, 0.1602], ["Al", "2e", 0.2876, 0.25, 0.5949]]}}, "values": {"formation_energy_eV_per_atom": 0.114, "energy_above_hull_meV_per_atom": 114, "cohesive_energy_eV_per_atom": 2.88, "band_gap_eV": 0.0, "states_at_fermi_level_per_eV_per_atom": 0.4, "unenhanced_sommerfeld_coefficient_mJ_per_K2_per_mol_of_atoms": 0.94, "density_g_per_cm3": 5.55, "volume_Å3_per_atom": 21.21, "magnetic_order": "none", "dimensions_of_bonding": 3, "is_polar": false, "nearest_neighbours_Å": {"Al–Al": 2.81, "In–In": 3.03}, "neighbours": {"In": "6 In (2 at 3.03, 2 at 3.07 and 2 at 3.23 Å) and 4 Al (2 at 3.09 and 2 at 3.12 Å)", "Al": "8 Al at 2.81 to 3.07 Å and 4 In (2 at 3.09 and 2 at 3.12 Å) [cuboctahedron]"}, "lowest_mixture_of_other_formulas": [{"formula": "Al", "share_of_atoms": 0.5}, {"formula": "In", "share_of_atoms": 0.5}], "energy_above_that_mixture_meV_per_atom": 114}, "notes_on_the_results": {"notes": ["DFT reaches this structure both by itself and after a learned potential has taken the relaxation's first steps. No distortion of lower symmetry was looked for, except any that an order of spins or orbitals brings, so the crystal may be unstable against one.", "The formation energy is relative to tetragonal In and fcc Al.", "No moments survive from a start with parallel spins."]}, "run_times": {"relaxation_and_ground_state": ["The learned potential PET-MAD, first guess at the structure, which DFT may not use (4 atoms): 13 s on 4 vCPUs (AMD EPYC).", "r²SCAN single point, 4 runs (4 atoms): from 5 s (378 k-points, light settings) to 7 s (378 k-points, spin-polarised, light settings) on 4 vCPUs, summing to 26 s.", "r²SCAN relaxation, 7 runs (4 atoms): from 8 s (168 k-points, 9 steps) to 57 s (2,376 k-points, 6 steps) on 4 vCPUs, summing to 2.3 min.", "r²SCAN single point with band energies (4 atoms, 572 k-points, bands at 684 k-points): 11 s on 4 vCPUs (AMD EPYC 9R45).", "Together these used 13 vCPU-minutes."]}}